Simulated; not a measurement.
{"formula": "Ba6SrZr(BO3)6", "space_group": "R-3", "property": "Seebeck coefficient against doping and temperature", "of": {"carriers": "holes"}, "method": {"name": "Boltzmann equation at a constant relaxation time, on r²SCAN's bands with spin–orbit coupling", "program": "The DFT code and BoltzTraP2 26.3.1", "known_error": "In our only tests with gaps over 1 eV in r²SCAN, on three oxides and TiCoSb, whose gaps reach 2.2 eV, it fell short of all 14 measured coefficients, typically by a third."}, "notes": ["BoltzTraP2 interpolated the bands from 42 k-points that symmetry leaves distinct, and misses further points near the edges by about 3 meV.", "Each mass is that of one parabolic band with as many holes and the same conductivity or Seebeck coefficient.", "The values without an axis are for grains of all orientations side by side.", "While one sign of carrier conducts, the coefficient depends on how the relaxation time changes with energy, and not on its length. The second set of values has scattering in proportion to the density of states, which in doped crystals missed measurements by more, nearly always falling short, and sometimes had the wrong sign.", "Doping only moves the Fermi level in the static crystal's bands, which is crude at 10²¹ per cm³. Phonon drag and polarons are left out, and whether the crystal can be so doped or so heated isn't calculated.", "The remaining notes are on the crystal's structure and ground state.", "The gap in r²SCAN is typically 20 to 30% too narrow, by our tests."], "caution": "Some of these results are doubtful; see the notes after them.", "structure": {"cell": {"a": 12.982, "c": 9.627}, "sites": [["Ba", "18f", 0.0371, 0.4678, 0.3092], ["Sr", "3a", 0, 0, 0], ["Zr", "3b", 0, 0, 0.5], ["B", "18f", 0.0596, 0.1925, 0.2433], ["O", "18f", 0.0092, 0.2575, 0.1995], ["O", "18f", 0.0377, 0.8692, 0.1605], ["O", "18f", 0.0423, 0.1517, 0.3822]], "relaxed_in": "r²SCAN", "starting_structure": "a calculated one from the Materials Cloud three-dimensional crystals database, as copied in the data set Massive Atomic Diversity"}, "values": {"net_doping_per_cm3": [1e+18, 1e+19, 1e+20, 1e+21], "seebeck_coefficient_microvolt_per_K": {"300 K": [758, 560, 360, 155], "600 K": [797, 598, 400, 199], "900 K": [827, 629, 430, 231]}, "seebeck_coefficient_with_scattering_by_density_of_states_microvolt_per_K": {"300 K": [770, 572, 373, 168], "600 K": [798, 599, 400, 198], "900 K": [827, 629, 430, 231]}, "seebeck_coefficient_by_axis_microvolt_per_K": {"a": {"300 K": [762, 563, 364, 159], "600 K": [802, 603, 405, 204], "900 K": [831, 633, 434, 235]}, "c": {"300 K": [754, 555, 356, 149], "600 K": [790, 592, 393, 192], "900 K": [822, 624, 425, 226]}}, "conductivity_over_relaxation_time_1e18_per_ohm_m_s": {"300 K": [0.0032, 0.032, 0.32, 2.9], "600 K": [0.0021, 0.021, 0.21, 1.9], "900 K": [0.0015, 0.015, 0.15, 1.4]}, "conductivity_over_relaxation_time_by_axis_1e18_per_ohm_m_s": {"a": {"300 K": [0.0027, 0.027, 0.27, 2.5], "600 K": [0.0019, 0.019, 0.19, 1.7], "900 K": [0.0014, 0.014, 0.14, 1.3]}, "c": {"300 K": [0.0042, 0.042, 0.41, 3.8], "600 K": [0.0027, 0.027, 0.26, 2.4], "900 K": [0.0018, 0.018, 0.18, 1.7]}}, "fermi_level_below_the_valence_band_top_eV": {"300 K": [-0.19, -0.13, -0.07, 0.0], "600 K": [-0.41, -0.29, -0.17, -0.04], "900 K": [-0.65, -0.47, -0.29, -0.1]}, "conductivity_mass_in_electron_masses": {"300 K": [8.8, 8.8, 8.8, 9.6], "600 K": [13, 13, 13, 14], "900 K": [19, 19, 19, 20]}, "seebeck_mass_in_electron_masses": {"300 K": [7.8, 7.8, 7.6, 6.4], "600 K": [5.2, 5.2, 5.2, 4.8], "900 K": [4.4, 4.4, 4.4, 4.2]}, "highest_power_factor_over_relaxation_time_1e10_W_per_m_K2_s": {"300 K": 7.5, "600 K": 7.7, "900 K": 7.5}, "doping_at_that_power_factor_per_cm3": {"300 K": 7e+20, "600 K": 1e+21, "900 K": 1e+21}, "seebeck_coefficient_at_that_power_factor_microvolt_per_K": {"300 K": 194, "600 K": 199, "900 K": 231}, "gap_of_these_bands_eV": 4.68}, "ground_state": {"method": "r²SCAN", "program": "dft", "energy_above_hull_meV_per_atom": 0, "magnetic_order": "none"}, "notes_on_the_results": {"notes": ["The holes are so heavy that they may hop rather than move in bands, which the calculation assumes.", "The bands have a gap of 4.68 eV, against a gap of 4.69 eV without spin–orbit coupling.", "Within 0.3 eV of their top, the valence bands have maxima at the zone-boundary point k = (0, 1, 0.5) (one valley), at the zone-boundary point k = (0, 1, 0.5) (one valley, 0.02 eV lower), at Γ (one valley, 0.09 eV lower), at the zone-boundary point k = (0.5, 0, 0.5) (one valley, 0.17 eV lower) and further off at other points. Here k is in the reciprocal axes of the conventional cell. Valleys with a barrier of under 15 meV between them count as one.", "The highest power factor is sought among the dopings of 10¹⁷ to 10²¹ per cm³ that give the coefficient the carriers' own sign, and leave the Fermi level within 0.5 eV of the gap. At 600 and 900 K it is still rising at one of those limits."]}, "run_times": {"this_property": ["r²SCAN+SOC single point with band energies, 2 runs (32 atoms, 3×3×3 k-mesh): 25 s (bands at 19 k-points) and 60 s (bands at 55 k-points) on 16 vCPUs (AMD EPYC).", "BoltzTraP2, band interpolation and Boltzmann transport (32 atoms, 22 bands, 42 irreducible k-points): 5 s on 4 vCPUs (AMD EPYC).", "BoltzTraP2, band interpolation and search for valleys (32 atoms, 22 bands, 42 irreducible k-points): 2 s on 4 vCPUs (AMD EPYC).", "Together these used 23 vCPU-minutes."]}}